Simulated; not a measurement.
{"formula": "LaNiIn", "space_group": "P-62m", "property": "surface energy and work function", "of": {"face": "(1 1 -2 1)", "terminations": ["2 Ni, with 2 La at 0.23 Å beneath it as cut", "NiIn, with La at 0.48 Å beneath it as cut"]}, "method": {"name": "r²SCAN on a slab", "program": "dft", "known_error": "In our r²SCAN tests, work functions were 0.2 eV too low on average and up to 0.7 (37 faces of 16 crystals), and five elements' mean surface energies within 21% of measurement; compounds' are untested."}, "notes": ["The slab has no spin, so any moment that Ni would take up at the face is left out.", "The surface stress is rough: in our test on one face of a metal, it went from 0.8 to 1.9 N/m with the mesh and the thickness.", "The slab's two sides differ, so its energy and stress are their means, and any pair of numbers is in the order of the terminations.", "The slab is bare and stoichiometric. A learned potential (PET-OMat) chose its cut and starting positions, from which r²SCAN relaxed it, with its middle held. A reconstruction may have been missed, and no other thickness was tried.", "The remaining notes are on the crystal's structure and ground state.", "A real form can lie above another if it is made at high pressure or temperature. DFT can also misrank two forms, as r²SCAN puts rutile above anatase, and hcp Co above bcc."], "caution": "The crystal's structure or ground state is in some doubt; see the notes after the results.", "structure": {"cell": {"a": 7.587, "c": 4.035}, "sites": [["La", "3f", 0.4177, 0, 0], ["Ni", "1a", 0, 0, 0], ["Ni", "2d", "1/3", "2/3", 0.5], ["In", "3g", 0.7595, 0, 0.5]], "relaxed_in": "r²SCAN", "starting_structure": "a calculated one from the Materials Project", "slab": {"atoms": 36, "thickness_A": 11.1, "surface_cell": {"a": 8.59, "b": 8.59, "gamma": 99.7}}}, "values": {"mean_surface_energy_J_per_m2": 0.97, "work_function_eV": [3.1, 3.68], "mean_tensile_surface_stress_averaged_over_directions_N_per_m": 1.0, "outer_atoms_move_out_from_slab_middle_A": [{"Ni": -0.45}, {"Ni": -0.24, "In": -0.03}]}, "ground_state": {"method": "r²SCAN", "program": "dft", "energy_above_hull_meV_per_atom": 41, "magnetic_order": "none"}, "notes_on_the_results": {"notes": ["The cut breaks 12.4 La–In (3.29 to 3.42 Å), 9.6 La–La (3.94 to 4.04 Å), 9.6 La–Ni (3.04 to 3.17 Å), 6.9 Ni–In (2.72 to 2.95 Å) and 2.7 In–In (3.16 Å) bonds per nm², for the two new faces together.", "Another cut of this face gives 1.04 J/m², as the mean of its two sides.", "The remaining notes are on the crystal's structure and ground state.", "The crystal lies 41 meV per atom above another structure of this formula, one from OQMD in space group C2/m."]}, "run_times": {"this_property": ["The learned potential PET-OMat, first guess at the structure, which DFT may not use (9 atoms): 10 s on 4 vCPUs (AMD EPYC).", "The learned potential PET-OMat, screening and relaxations of candidate slabs, 3 runs (at most 112 atoms): from 44 s (1 face) to 2.9 min (10 faces) on 16 vCPUs (AMD EPYC), summing to 4.5 min.", "r²SCAN relaxation in a fixed cell, 4 runs (cell with vacuum): from 30 s (27 atoms, 25 k-points, 4 steps) to 8.4 min (72 atoms, 15 k-points, 6 steps) on 16 vCPUs (AMD EPYC), summing to 11 min.", "r²SCAN single point, 5 runs: from 31 s (27 atoms, 64 k-points, cell with vacuum) to 5.7 min (72 atoms, 28 k-points, cell with vacuum) on 16 vCPUs (AMD EPYC), summing to 11 min.", "r²SCAN single point, 3 runs (9 atoms): from 45 s (1,088 k-points) to 2.7 min (1,120 k-points) on 4 vCPUs (AMD EPYC), summing to 6.0 min.", "Together these used 7.4 vCPU-hours.", "These runs were for 4 cuts of its faces together."]}}